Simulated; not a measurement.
{"formula": "Tl3BiPu2Te6", "space_group": "C2/m", "property": "altermagnetism and spin splitting", "method": {"name": "r²SCAN+rVV10", "program": "dft", "known_error": "Its classing of a given order agreed with a second analysis for all 137 antiferromagnets in our tests, so it is as sure as the calculated order and structure."}, "notes": ["The values leave out spin–orbit coupling.", "The remaining notes are on the crystal's structure and ground state.", "A partly filled 5f shell has several states in r²SCAN, and a calculation can end in one that is up to 0.1 eV per atom above the lowest, with another gap and another ranking of the magnetic orders.", "The moments on plutonium are the spins alone, without the orbital moment, which opposes the spin and is usually as large or larger. The real moments on plutonium, and their order, may be quite different, or they may vanish. With five 5f electrons plutonium's real moment is about 1 μB at most, and with six it is zero, so a larger spin here doesn't mean a larger real moment.", "The ground state's band edges weren't searched for again with spin–orbit coupling, so its gap with that may be too wide. The ground state's two gaps alone don't show whether spin–orbit coupling has inverted the bands.", "With moments on an open 5f shell, the gap in r²SCAN+rVV10 was typically one to two thirds of HSE06's in our tests, both without spin–orbit coupling, which may narrow them.", "With spin–orbit coupling a gap in r²SCAN+rVV10 is usually too narrow, unless the bands are inverted, so it needn't be nearer the real one than the gap without.", "r²SCAN+rVV10 can choose the wrong magnetic order, or give one to a crystal that really has none."], "caution": "The crystal's structure or ground state is in some doubt; see the notes after the results.", "structure": {"cell": {"a": 7.796, "b": 13.731, "c": 8.369, "beta": 108.63}, "sites": [["Tl", "2a", 0, 0, 0], ["Tl", "4g", 0, 0.3313, 0], ["Bi", "2d", 0, 0.5, 0.5], ["Pu", "4h", 0, 0.1661, 0.5], ["Te", "4i", 0.2394, 0, 0.7223], ["Te", "8j", 0.2401, 0.3337, 0.7197]], "relaxed_in": "r²SCAN+rVV10", "starting_structure": "a calculated one from the Alexandria database"}, "values": {"is_altermagnet": false, "largest_spin_moment_within_a_sphere_μB": 4.98}, "ground_state": {"method": "r²SCAN+rVV10", "program": "dft", "energy_above_hull_meV_per_atom": 6, "magnetic_order": "antiferromagnetic"}, "notes_on_the_results": {"notes": ["In the calculated order, spins are parallel out to 4.53 Å, and opposed in all of the Pu–Pu pairs at 4.56 Å. The real crystal's pattern can be another.", "It isn't an altermagnet, since a translation takes one spin's atoms to the other's, which makes the two spins' bands the same at every k-point. None of the orders that were searched is one.", "The remaining notes are on the crystal's structure and ground state.", "Against the structure on which the magnetic orders were first compared, the lowest one's relaxation strains the crystal by up to 2.4%."]}}